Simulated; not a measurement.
{"formula": "Ti6Pd5Sb", "space_group": "Cmmm", "property": "relaxed structure and formation energy", "method": {"name": "r²SCAN", "program": "dft", "known_error": "On alloys and other crystals with few anions or none in our tests, it missed measured formation enthalpies by 0.05 eV per atom and volumes by 1.5% on average. Its competing phases and elements may have used any of our builds. Put on one zero, their energies agreed within 0.13 meV per atom in nine of ten, but about one magnetic run in fifty ended in another state."}, "notes": ["A learned potential took the relaxation's first steps, and DFT finished it. No distortion of lower symmetry was looked for, except any that an order of spins or orbitals brings, so the crystal may be unstable against one.", "The values with spin–orbit coupling rest on a further run, with no atom moved and the spins started along c. All the others leave it out.", "The hull is built from a list of measured and predicted phases of these elements, in the same method. Most of those were relaxed by a learned potential and then loosely by DFT, which in a few left the potential's cell as it was.", "In our tests the cohesive energies of 22 transition metals missed by 0.4 eV per atom on average, and a compound carries its elements' errors in proportion.", "The states at the Fermi level are averaged over about 0.1 eV.", "A label such as Ti1 counts that element's sites, in the structure's order.", "The formation energy is relative to ω-Ti (lower in r²SCAN than its usual form), fcc Pd (ferromagnetic in r²SCAN, unlike the real metal; the moments lower that metal by about 10 meV per Pd atom) and rhombohedral Sb.", "Our list of phases has no other structure of this formula, so none was compared.", "r²SCAN can give a metal moments that are too large, or that the real one lacks, and can choose the wrong order."], "values": {"formation_energy_eV_per_atom": -0.529, "energy_above_hull_meV_per_atom": 54, "cohesive_energy_eV_per_atom": 4.79, "band_gap_eV": 0.0, "states_at_fermi_level_per_eV_per_atom": 0.74, "unenhanced_sommerfeld_coefficient_mJ_per_K2_per_mol_of_atoms": 1.75, "density_g_per_cm3": 8.1, "volume_Å3_per_atom": 16.07, "magnetic_order": "antiferromagnetic", "kind_of_order_is_decided_in_this_method": true, "net_moment_μB_per_formula_unit": 0.0, "formation_energy_with_spin_orbit_eV_per_atom": -0.528, "band_gap_with_spin_orbit_eV": 0.0, "states_at_fermi_level_with_spin_orbit_per_eV_per_atom": 0.74, "dimensions_of_bonding": 3, "is_polar": false, "nearest_neighbours_Å": {"Ti–Pd": 2.73, "Pd–Pd": 2.81, "Pd–Sb": 2.86}, "neighbours": {"Ti1": "6 Pd (2 at 2.73, 2 at 2.75 and 2 at 2.94 Å), 4 Ti at 2.87 Å and 2 Sb at 2.91 Å [cuboctahedron]", "Ti2": "7 Pd at 2.77 to 2.85 Å, 4 Ti (2 at 2.79 and 2 at 2.87 Å) and 1 Sb at 2.89 Å [cuboctahedron]", "Pd1": "8 Ti (4 at 2.73 and 4 at 2.83 Å) and 4 Pd at 2.85 Å [cuboctahedron]", "Pd2": "8 Ti (2 at 2.75, 2 at 2.77 and 4 at 2.79 Å) and 4 Pd (2 at 2.83 and 2 at 2.85 Å) [cuboctahedron]", "Pd3": "2 Pd at 2.81 Å, 8 Ti (2 at 2.82, 4 at 2.85 and 2 at 2.94 Å) and 2 Sb at 2.86 Å [cuboctahedron]", "Sb": "4 Pd at 2.86 Å and 8 Ti (4 at 2.89 and 4 at 2.91 Å) [cuboctahedron]"}, "lowest_mixture_of_other_formulas": [{"formula": "Ti2Pd3", "space_group": "Cmcm", "share_of_atoms": 0.583, "formation_energy_eV_per_atom": -0.616, "structure_is_from": "the Materials Project"}, {"formula": "Ti10PdSb5", "space_group": "I422", "share_of_atoms": 0.267, "formation_energy_eV_per_atom": -0.586, "structure_is_by_analogy": true}, {"formula": "Ti2Pd", "space_group": "I4/mmm", "share_of_atoms": 0.15, "formation_energy_eV_per_atom": -0.453, "structure_is_from": "the Materials Project"}], "energy_above_that_mixture_meV_per_atom": 54}, "structure": {"cell": {"a": 4.003, "b": 12.143, "c": 7.935}, "sites": [["Ti", "4k", 0, 0, 0.2339], ["Ti", "8n", 0, 0.3303, 0.2449], ["Pd", "2b", 0.5, 0, 0], ["Pd", "4i", 0, 0.1676, 0], ["Pd", "4j", 0, 0.1685, 0.5], ["Sb", "2c", 0.5, 0, 0.5]], "relaxed_in": "r²SCAN", "before_relaxation": {"source": "a calculated one from the Alexandria database", "space_group": "Cmmm", "cell": {"a": 3.983, "b": 12.165, "c": 7.997}, "sites": [["Ti", "4k", 0, 0, 0.2354], ["Ti", "8n", 0, 0.3299, 0.2446], ["Pd", "2b", 0.5, 0, 0], ["Pd", "4i", 0, 0.1675, 0], ["Pd", "4j", 0, 0.1686, 0.5], ["Sb", "2c", 0.5, 0, 0.5]]}}, "run_times": {"relaxation_and_ground_state": ["The learned potential PET-MAD, first guess at the structure, which DFT may not use (12 atoms): 15 s on 4 vCPUs (Intel Xeon).", "r²SCAN single point, 2 runs (12 atoms): 14 s (48 k-points, spin-polarised) and 18 s (240 k-points, light settings) on 4 vCPUs.", "r²SCAN single point, 38 runs (spin-polarised): from 10 s (12 atoms, 300 k-points, light settings) to 76 s (48 atoms, 72 k-points, light settings) on 16 vCPUs, summing to 18 min.", "r²SCAN relaxation (12 atoms, 216 k-points, spin-polarised, 6 steps): 24 s on 16 vCPUs (AMD EPYC).", "r²SCAN single point (12 atoms, 240 k-points, spin-polarised, light settings): 4.7 min on 16 vCPUs (Intel Xeon).", "r²SCAN single point with band energies (12 atoms, 432 k-points, bands at 217 k-points, spin-polarised): 57 s on 16 vCPUs (AMD EPYC).", "r²SCAN single point with density of states (12 atoms, 96 k-points, 768-point k-mesh for the density of states, spin-polarised): 51 s on 16 vCPUs (Intel Xeon).", "r²SCAN+SOC single point with density of states (12 atoms, 96 k-points, 768-point k-mesh for the density of states): 65 s on 16 vCPUs (AMD EPYC).", "Together these used 7.1 vCPU-hours."]}}